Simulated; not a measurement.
{"formula": "Ta2FePtSn2", "space_group": "I-42d", "property": "Seebeck coefficient against doping and temperature", "of": {"carriers": "holes"}, "method": {"name": "Boltzmann equation at a constant relaxation time, on r²SCAN's bands with spin–orbit coupling", "program": "The DFT code and BoltzTraP2 26.3.1", "known_error": "In our tests on 18 doped crystals with gaps under 1 eV in r²SCAN, it missed 76 measured coefficients by 24 μV/K in the median, and nine in ten by under 100."}, "notes": ["BoltzTraP2 interpolated the bands from 112 k-points that symmetry leaves distinct, and misses further points near the edges by about 2 meV.", "In an intermetallic compound of a transition metal, HSE06 can make the gap far too wide.", "Each mass is that of one parabolic band with as many holes and the same conductivity or Seebeck coefficient. Those are of the holes alone, and count the undoped crystal's own among them.", "The values without an axis are for grains of all orientations side by side.", "While one sign of carrier conducts, the coefficient depends on how the relaxation time changes with energy, and not on its length. The second set of values has scattering in proportion to the density of states, which in doped crystals missed measurements by more, nearly always falling short, and sometimes had the wrong sign.", "Doping only moves the Fermi level in the static crystal's bands, which is crude at 10²¹ per cm³. Phonon drag and polarons are left out, and whether the crystal can be so doped or so heated isn't calculated.", "The remaining notes are on the crystal's structure and ground state.", "r²SCAN puts the magnetic metals Cr, Fe and Co too low in energy beside many of their compounds, so one that has been made can seem unstable, most of all where that element is among its competing phases.", "In an intermetallic compound, boride, carbide or silicide of a transition metal, the gap in r²SCAN can be too wide as well as too narrow."], "caution": "Some of these results are doubtful; see the notes after them.", "values": {"net_doping_per_cm3": [1e+18, 1e+19, 1e+20, 1e+21], "seebeck_coefficient_microvolt_per_K": {"300 K": [672, 474, 279, 105], "600 K": [757, 562, 364, 178], "900 K": [59, 575, 414, 221]}, "seebeck_coefficient_with_scattering_by_density_of_states_microvolt_per_K": {"300 K": [619, 422, 233, 72], "600 K": [683, 508, 312, 126], "900 K": [-436, 353, 357, 168]}, "seebeck_coefficient_by_axis_microvolt_per_K": {"a": {"300 K": [675, 477, 282, 106], "600 K": [758, 562, 365, 177], "900 K": [168, 582, 412, 219]}, "c": {"300 K": [620, 423, 231, 81], "600 K": [731, 555, 361, 205], "900 K": [-451, 451, 448, 269]}}, "conductivity_over_relaxation_time_1e18_per_ohm_m_s": {"300 K": [0.016, 0.16, 1.6, 16], "600 K": [0.015, 0.15, 1.5, 15], "900 K": [0.046, 0.15, 1.4, 14]}, "conductivity_over_relaxation_time_by_axis_1e18_per_ohm_m_s": {"a": {"300 K": [0.023, 0.23, 2.3, 23], "600 K": [0.022, 0.22, 2.2, 21], "900 K": [0.056, 0.21, 2.0, 20]}, "c": {"300 K": [0.0031, 0.03, 0.28, 1.8], "600 K": [0.0022, 0.022, 0.21, 1.9], "900 K": [0.024, 0.025, 0.22, 2.2]}}, "undoped_seebeck_coefficient_microvolt_per_K": {"600 K": -424, "900 K": -222}, "undoped_seebeck_coefficient_with_scattering_by_density_of_states_microvolt_per_K": {"600 K": -761, "900 K": -493}, "undoped_seebeck_coefficient_by_axis_microvolt_per_K": {"a": {"600 K": -288, "900 K": -126}, "c": {"600 K": -807, "900 K": -535}}, "undoped_conductivity_over_relaxation_time_1e18_per_ohm_m_s": {"600 K": 0.0015, "900 K": 0.05}, "undoped_conductivity_over_relaxation_time_by_axis_1e18_per_ohm_m_s": {"a": {"600 K": 0.0016, "900 K": 0.058}, "c": {"600 K": 0.0011, "900 K": 0.035}}, "undoped_carriers_of_each_sign_per_cm3": {"600 K": 2.3e+16, "900 K": 1e+18}, "fermi_level_below_the_valence_band_top_eV": {"300 K": [-0.14, -0.08, -0.01, 0.09], "600 K": [-0.33, -0.21, -0.09, 0.06], "900 K": [-0.5, -0.36, -0.18, 0.01]}, "conductivity_mass_in_electron_masses": {"300 K": [1.8, 1.8, 1.8, 1.8], "600 K": [1.8, 1.8, 1.8, 1.9], "900 K": [2.0, 2.0, 2.0, 2.0]}, "seebeck_mass_in_electron_masses": {"300 K": [4.0, 4.0, 4.0, 3.8], "600 K": [3.9, 3.9, 3.9, 4.0], "900 K": [3.9, 3.9, 3.9, 3.8]}, "highest_power_factor_over_relaxation_time_1e10_W_per_m_K2_s": {"300 K": 18, "600 K": 47, "900 K": 67}, "doping_at_that_power_factor_per_cm3": {"300 K": 5e+20, "600 K": 1e+21, "900 K": 1e+21}, "seebeck_coefficient_at_that_power_factor_microvolt_per_K": {"300 K": 148, "600 K": 178, "900 K": 221}, "gap_of_these_bands_eV": 0.94}, "structure": {"cell": {"a": 6.107, "c": 12.094}, "sites": [["Ta", "8d", 0.2348, 0.25, 0.125], ["Fe", "4a", 0, 0, 0], ["Pt", "4b", 0, 0, 0.5], ["Sn", "8d", 0.7638, 0.25, 0.125]], "relaxed_in": "r²SCAN", "starting_structure": "a calculated one from the Open Quantum Materials Database"}, "ground_state": {"method": "r²SCAN", "program": "dft", "energy_above_hull_meV_per_atom": 9, "magnetic_order": "none"}, "notes_on_the_results": {"notes": ["The undoped crystal's own electrons and holes change the coefficient by 10 μV/K or more up to 10¹⁹ per cm³ at 900 K, and the second set's often at heavier doping and lower temperature too. Those values hang on the gap, and on giving electrons and holes the same relaxation time. HSE06 gives these bands a gap of 1.33 eV.", "The bands have a gap of 0.94 eV, against a gap of 1.00 eV without spin–orbit coupling.", "Within 0.3 eV of their top, the valence bands have maxima at the zone-boundary point k = (0.5, 0.5, 0) (2 valleys), at the zone-boundary point k = (0.5, 0.5, 0) (2 valleys, 0.03 eV lower), at the zone-boundary point k = (0.5, 0.5, 0.5) (2 valleys, in one spin–orbit branch, 0.12 eV lower), at Γ (one valley, 0.14 eV lower) and further off at other points. Here k is in the reciprocal axes of the conventional cell. Valleys with a barrier of under 15 meV between them count as one. Where the coupling parts the spins, a valley that is named for a point may lie beside it.", "The undoped values hang on the gap, and the coefficient above all on the assumption that electrons and holes have the same relaxation time. At 600 K they hold only for a perfect crystal, since a real one's defects can outnumber so few carriers. At 300 K the gap is too wide for the sums to give them.", "The highest power factor is sought among the dopings of 10¹⁷ to 10²¹ per cm³ that give the coefficient the carriers' own sign, and leave the Fermi level within 0.5 eV of the gap. At 600 and 900 K it is still rising at one of those limits.", "The remaining notes are on the crystal's structure and ground state.", "The crystal lies 9 meV per atom above another structure of this formula, one from our own calculations in space group R3m."]}, "run_times": {"this_property": ["r²SCAN+SOC single point with band energies, 3 runs (12 atoms, 75 k-points): from 40 s (bands at 33 k-points) to 2.2 min (bands at 92 k-points) on 16 vCPUs (Intel Xeon), summing to 3.8 min.", "BoltzTraP2, band interpolation and Boltzmann transport (12 atoms, 32 bands, 112 irreducible k-points): 6 s on 4 vCPUs (AMD EPYC).", "BoltzTraP2, band interpolation and search for valleys (12 atoms, 32 bands, 112 irreducible k-points): 2 s on 4 vCPUs (AMD EPYC).", "Together these used 62 vCPU-minutes."]}}